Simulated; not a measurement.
{"formula": "KLiSrBr4", "space_group": "P2_1/m", "property": "refractive index and optical absorption", "method": {"name": "r²SCAN+rVV10 by independent particles, moved to HSE06's gap, without excitons, local fields, phonons or spin–orbit coupling", "program": "dft", "known_error": "In our tests on 54 crystals with direct gaps over 1.2 eV, it missed the refractive index measured below the gap by 3% on average, while Abbe numbers were about a quarter too high, and absorption near the edge was often only half the measured."}, "notes": ["The onsets rest on HSE06's gap, which is too narrow in such halides, and leave out excitons, which lower a real edge and so take back part of that error. In our tests on five, that gap lay from 1.5 eV under the measured edge of absorption to 0.3 above it.", "The remaining notes are on the crystal's structure and ground state.", "The gap of a halide in r²SCAN+rVV10 is typically 25 to 35% too narrow, by our tests."], "caution": "Some of these results are doubtful; see the notes after them.", "values": {"refractive_index_at_long_wavelengths": 1.73, "electronic_permittivity": 3.0, "refractive_index_at_589_nm": 1.76, "refractive_index_at_589_nm_by_polarisation": {"along b": 1.75, "at 29° from a": 1.76, "at 11° from c": 1.77}, "birefringence_at_long_wavelengths": 0.017, "birefringence_at_589_nm": 0.016, "abbe_number": 36, "onset_of_direct_absorption_at_1_per_μm_eV": 5.53, "onset_above_band_gap_eV": 0.17, "onset_of_direct_absorption_at_10_per_μm_eV": 6.47, "direct_absorption_at_589_nm_per_μm": 0, "efficiency_of_an_ideal_solar_cell_0.5_μm_thick_by_direct_absorption_percent": 0.0}, "structure": {"cell": {"a": 7.088, "b": 7.183, "c": 8.843, "beta": 108.42}, "sites": [["K", "2e", 0.2508, 0.25, 0.4399], ["Li", "2e", 0.7302, 0.25, 0.808], ["Sr", "2e", 0.2716, 0.25, 0.943], ["Br", "2e", 0.9296, 0.25, 0.6301], ["Br", "2e", 0.9354, 0.25, 0.0895], ["Br", "4f", 0.4886, 0.5054, 0.7675]], "relaxed_in": "r²SCAN+rVV10", "starting_structure": "a calculated one from the Alexandria database"}, "ground_state": {"method": "r²SCAN+rVV10", "program": "dft", "energy_above_hull_meV_per_atom": 39, "magnetic_order": "none"}, "notes_on_the_results": {"notes": ["Every transition is moved up by 0.55 eV, which makes the least direct gap 5.36 eV, as in HSE06. That is also its band gap.", "The transition across r²SCAN+rVV10's least direct gap, at Γ, is allowed: its Kane energy 2|p|²/m is 2.01 eV, as a mean over polarisations.", "Some polarisation reaches 1 per μm at 5.38 eV, and at 5.87 eV all of them do, a spread of 0.49 eV. The first polarisation lies along b and the last at 10° from c, 90° apart.", "Up to 12 eV, the mean ε₂, smoothed by 0.1 eV, has peaks of 4.6 at 7.4 eV and 4.9 at 8.5 eV.", "Spin–orbit coupling, which is left out, narrows the band gap by 0.07 eV, and may move the onsets by as much."]}, "run_times": {"this_property": ["HSE06 single point with band energies (14 atoms, 18 k-points, bands at 2 k-points): 23 s on 16 vCPUs (Intel Xeon).", "r²SCAN+rVV10 single point with independent-particle optics (14 atoms, 40 k-points, 135 bands, k·p interpolation between the k-points): 35 s on 4 vCPUs (AMD EPYC).", "r²SCAN+rVV10 single point with independent-particle optics (14 atoms, 40 k-points, 1 k-point for the optics, 51 empty bands): 60 s on 4 vCPUs (Intel Xeon).", "Together these used 12 vCPU-minutes."]}}